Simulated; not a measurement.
{"material": "Hf0.5Zr0.5O2 with Pb on 3.12% of the cation sites and compensating vacancies on 1.56% of the O sites, stress-free", "series": ["Hf0.5Zr0.5O2 with 1 X on cation sites and 1 anion vacancy, in a cell of 32 formula units, stress-free: the element X changes", "Fluorite oxides with 1 Pb on cation sites and 1 anion vacancy, in a cell of 32 formula units, stress-free: the host changes", "Hf0.5Zr0.5O2 with n Pb on cation sites and n anion vacancies, in a cell of 32 formula units, stress-free: the number n changes"], "method": "Plane-wave PAW DFT in our DFT code, with static nuclei, in a neutral periodic cell of 32 formula units, Zr16Hf15PbO63. Structures were searched with the learned potential PET-MAD, which also proposed the steps, and relaxed on r²SCAN+rVV10's forces at the k-point (¼, ¼, ¼). Values in r²SCAN, PBEsol and LDA are each relaxed again in that functional, on its own lattice, and HSE06's are single points on the r²SCAN+rVV10 structures. Energies, gaps and charges are taken on four k-points that include Γ, after a search for lower electronic states, which also tries spin in the main method, and in the others if the gap is narrow. A gap is between the last filled and the first empty level there, a defect's included. The smooth cutoff is centred at 570 eV, or 510 eV in HSE06. The cell's edges are free and its angles held, but for the monoclinic phase's own. The polar phase's long axis is a, its polar and spacer layers alternate along b, and its polar axis is c. Space groups are those of the pure oxides. Each phase was tested for a plateau by relaxing its atoms further, towards 0.001 eV/Å, and then its cell if they moved, and any fall of over 0.5 meV per formula unit was kept. The cations are in one fixed quasi-random arrangement. Coordinations are Hoppe's effective ones, with their weighted bond lengths. PET-MAD tried each compensating vacancy or guest anion on each site in turn, separately in each stress-free phase. The search for the tetragonal phase leans against forms in which Hf and Zr lose their eighth bond, and of two searches for a sevenfold phase, one that keeps it whole is preferred to one that half collapses. Two cells' levels are lined up by the mean electrostatic potential at their O atoms. There is no vibrational, surface or interface energy.", "known_errors": ["The checks against measurements give mean differences, for r²SCAN+rVV10 unless another method is named. Our marks were set beforehand. A value's is in brackets, and changes between compositions or stresses have to be within 50% of their size, with 80% going the right way.", "The polar phase's lattice constants, against measured ones of HfO2 with Ce, Y or Zr and of ZrO2: 0.6% off on 16 values (mark 1%). This met our marks.", "The HSE06 gap, against a film of Hf0.5Zr0.5O2: 6% too high on 1 value (mark 10%). This met our marks.", "The tetragonal phase's energy over the monoclinic's at 0 K, against the heats of that change in hot HfO2 and ZrO2: 28% too high on 2 values (mark 30%); the change is 98% off. This missed our marks.", "Whether the dopants with which one lab found a high remanent polarisation (Y, La, Sr, Ba, Nd, Sm and Er) favour polar over monoclinic HfO2, at 6.25%, more than those with a low one (Al, Ga, In, Mg, Co and Ni): 42 of 42 pairs go the right way. This met our marks. The order within either group wasn't tested.", "Which way HfO2's phases move with more Y, Sr, Ba, Mg or Ce, against experiment: 5 of 6 go the right way. This met our marks. The wrong one is Mg's.", "Other dopants weren't checked, nor the effects of vacancies or strain.", "VASP's r²SCAN+rVV10 differs by 6% on 23 energies (of 36 meV per formula unit on average).", "In undoped crystals, on 33 energies (of 47 meV per formula unit on average), the differences from the RPA are 6% for r²SCAN+rVV10, 33% for r²SCAN, 13% for PBEsol, 35% for LDA and 50% for HSE06.", "A doped cell's stress-free phases are searched twice, the second time harder. So a lower form may remain.", "Another quasi-random arrangement of the dopants changed 84 energies between phases by 24% on average, and 28 meV per formula unit at most."], "doubts": ["Some of these results are doubtful; see the notes after them."], "energy_over_the_polar_phase_meV_per_formula_unit": {"monoclinic (P2₁/c)": {"r²SCAN+rVV10": -24.0, "r²SCAN": -39.1, "PBEsol": -40.6, "LDA": -29.2, "HSE06": -47.8, "methods_agree_on_the_sign": "yes"}, "antipolar orthorhombic (Pbca)": {"r²SCAN+rVV10": -12.6, "r²SCAN": -9.1, "PBEsol": -10.4, "LDA": -12.1, "HSE06": -6.9, "methods_agree_on_the_sign": "yes"}, "tetragonal (P4₂/nmc)": {"r²SCAN+rVV10": 47.4, "r²SCAN": 46.3, "PBEsol": 42.5, "LDA": 34.3, "HSE06": 46.6, "methods_agree_on_the_sign": "yes"}, "non-polar orthorhombic (Pbcn)": {"r²SCAN+rVV10": 93.7, "r²SCAN": 54.5, "PBEsol": 90.5, "HSE06": 31.0, "methods_agree_on_the_sign": "yes among these, but there is no value in LDA"}}, "lowest_of_these": {"r²SCAN+rVV10": "monoclinic", "r²SCAN": "monoclinic", "PBEsol": "monoclinic", "LDA": "monoclinic", "HSE06": "monoclinic"}, "changes": {"from": "Hf0.5Zr0.5O2, stress-free", "the monoclinic (P2₁/c) phase's energy over the polar phase's, in meV per formula unit": {"r²SCAN+rVV10": 14.9, "r²SCAN": 16.6, "PBEsol": 15.8, "LDA": 15.0, "HSE06": 17.8, "methods_agree_on_the_sign": "yes"}, "the antipolar orthorhombic (Pbca) phase's energy over the polar phase's, in meV per formula unit": {"r²SCAN+rVV10": 4.2, "r²SCAN": 3.9, "PBEsol": 3.6, "LDA": 3.8, "HSE06": 3.6, "methods_agree_on_the_sign": "yes"}, "the tetragonal (P4₂/nmc) phase's energy over the polar phase's, in meV per formula unit": {"r²SCAN+rVV10": -6.5, "r²SCAN": -10.1, "PBEsol": -8.0, "LDA": -4.9, "HSE06": -7.6, "methods_agree_on_the_sign": "yes"}, "the non-polar orthorhombic (Pbcn) phase's energy over the polar phase's, in meV per formula unit": {"r²SCAN+rVV10": 5.4, "r²SCAN": 8.0, "PBEsol": 5.0, "HSE06": 11.5, "methods_agree_on_the_sign": "yes among these, but there is no value in LDA"}, "the polar phase's gap, in eV": {"r²SCAN+rVV10": -1.08, "r²SCAN": -1.05, "PBEsol": -0.98, "LDA": -1.02, "HSE06": -1.46, "methods_agree_on_the_sign": "yes"}, "the polar phase's last filled and first empty levels, in eV": {"HSE06": [0.76, -0.69]}}, "phases": {"polar orthorhombic (Pca2₁)": {"search": "PET-MAD relaxed 91 starts, of which 89 kept this phase, and r²SCAN+rVV10 refined 2.", "r²SCAN+rVV10": {"a_b_c_A": [5.267, 5.036, 5.081], "volume_per_cation_site_A3": 33.69, "by_element": {"Pb": {"coordination": 6.0, "bond_A": 2.423, "bader_charge_e": 1.36}, "Hf": {"coordination": 6.7, "bond_A": 2.129, "bader_charge_e": 2.73}, "Zr": {"coordination": 6.7, "bond_A": 2.144, "bader_charge_e": 2.69}, "O": {"coordination": 3.4, "bond_A": 2.137, "bader_charge_e": -1.35}}, "mean_anion_shifts_from_fluorite_A": {"tetragonal_along_a": 0.354, "polar_along_c": 0.285, "antipolar_along_c": 0.285}, "rms_shift_from_the_pure_phase_A": 0.1}, "r²SCAN": {"a_b_c_A": [5.283, 5.049, 5.097]}, "PBEsol": {"a_b_c_A": [5.258, 5.032, 5.075]}, "LDA": {"a_b_c_A": [5.212, 4.994, 5.032]}, "gap_eV": {"r²SCAN+rVV10": 3.5, "r²SCAN": 3.53, "PBEsol": 3.05, "LDA": 3.03, "HSE06": 4.26}, "lowest_sites_found": [{"what": "anion vacancy", "bonded_sites": ["Hf", "Pb", "Zr"], "nearest_dopant_A": 2.0}]}, "monoclinic (P2₁/c)": {"search": "PET-MAD relaxed 91 starts, of which 91 kept this phase, and r²SCAN+rVV10 refined 4.", "r²SCAN+rVV10": {"a_b_c_A": [5.269, 5.099, 5.23], "angles_deg": [90.0, 90.0, 98.9], "volume_per_cation_site_A3": 34.71, "by_element": {"Pb": {"coordination": 5.5, "bond_A": 2.397, "bader_charge_e": 1.37}, "Hf": {"coordination": 6.7, "bond_A": 2.125, "bader_charge_e": 2.72}, "Zr": {"coordination": 6.6, "bond_A": 2.14, "bader_charge_e": 2.68}, "O": {"coordination": 3.4, "bond_A": 2.135, "bader_charge_e": -1.35}}}, "r²SCAN": {"a_b_c_A": [5.31, 5.128, 5.227], "angles_deg": [90.0, 90.0, 99.2]}, "PBEsol": {"a_b_c_A": [5.282, 5.106, 5.215], "angles_deg": [90.0, 90.0, 99.3]}, "LDA": {"a_b_c_A": [5.224, 5.058, 5.182], "angles_deg": [90.0, 90.0, 99.2]}, "gap_eV": {"r²SCAN+rVV10": 3.35, "r²SCAN": 3.34, "PBEsol": 2.89, "LDA": 2.88, "HSE06": 4.09}, "last_filled_and_first_empty_levels'_shifts_from_the_polar_phase_eV": {"HSE06": [0.11, -0.06]}, "lowest_sites_found": [{"what": "anion vacancy", "bonded_sites": ["Hf", "Pb", "Zr"], "nearest_dopant_A": 2.1}]}, "antipolar orthorhombic (Pbca)": {"search": "PET-MAD relaxed 91 starts, of which 91 kept this phase, and r²SCAN+rVV10 refined 2.", "r²SCAN+rVV10": {"a_b_c_A": [5.255, 5.008, 5.088], "volume_per_cation_site_A3": 33.47, "by_element": {"Pb": {"coordination": 6.1, "bond_A": 2.433, "bader_charge_e": 1.37}, "Hf": {"coordination": 6.7, "bond_A": 2.129, "bader_charge_e": 2.73}, "Zr": {"coordination": 6.7, "bond_A": 2.148, "bader_charge_e": 2.69}, "O": {"coordination": 3.4, "bond_A": 2.139, "bader_charge_e": -1.35}}}, "r²SCAN": {"a_b_c_A": [5.266, 5.023, 5.103]}, "PBEsol": {"a_b_c_A": [5.249, 5.003, 5.081]}, "LDA": {"a_b_c_A": [5.208, 4.963, 5.037]}, "gap_eV": {"r²SCAN+rVV10": 3.54, "r²SCAN": 3.59, "PBEsol": 3.09, "LDA": 3.06, "HSE06": 4.31}, "last_filled_and_first_empty_levels'_shifts_from_the_polar_phase_eV": {"HSE06": [0.0, 0.05]}, "lowest_sites_found": [{"what": "anion vacancy", "bonded_sites": ["Hf", "Hf", "Pb"], "nearest_dopant_A": 2.0}]}, "tetragonal (P4₂/nmc)": {"search": "PET-MAD relaxed 131 starts, of which 118 kept this phase, and r²SCAN+rVV10 refined 13.", "r²SCAN+rVV10": {"a_b_c_A": [5.202, 5.08, 5.079], "volume_per_cation_site_A3": 33.55, "by_element": {"Pb": {"coordination": 5.7, "bond_A": 2.397, "bader_charge_e": 1.36}, "Hf": {"coordination": 6.4, "bond_A": 2.129, "bader_charge_e": 2.73}, "Zr": {"coordination": 6.5, "bond_A": 2.148, "bader_charge_e": 2.7}, "O": {"coordination": 3.3, "bond_A": 2.142, "bader_charge_e": -1.36}}, "rms_shift_from_the_pure_phase_A": 0.18, "share_of_Hf_and_Zr_with_eight_bonds_of_those_that_vacancies_allow": 0.85}, "r²SCAN": {"a_b_c_A": [5.227, 5.108, 5.097]}, "PBEsol": {"a_b_c_A": [5.189, 5.091, 5.08]}, "LDA": {"a_b_c_A": [5.119, 5.032, 5.03]}, "gap_eV": {"r²SCAN+rVV10": 3.64, "r²SCAN": 3.72, "PBEsol": 3.28, "LDA": 3.16, "HSE06": 4.41}, "last_filled_and_first_empty_levels'_shifts_from_the_polar_phase_eV": {"HSE06": [0.18, 0.33]}, "lowest_sites_found": [{"what": "anion vacancy", "bonded_sites": ["Hf", "Hf", "Pb", "Zr"], "nearest_dopant_A": 2.1}]}, "non-polar orthorhombic (Pbcn)": {"search": "PET-MAD relaxed 107 starts, of which 97 kept this phase, and r²SCAN+rVV10 refined 5.", "r²SCAN+rVV10": {"a_b_c_A": [5.657, 4.977, 5.2], "volume_per_cation_site_A3": 36.6, "by_element": {"Pb": {"coordination": 4.9, "bond_A": 2.375, "bader_charge_e": 1.37}, "Hf": {"coordination": 5.7, "bond_A": 2.078, "bader_charge_e": 2.73}, "Zr": {"coordination": 5.7, "bond_A": 2.092, "bader_charge_e": 2.7}, "O": {"coordination": 2.9, "bond_A": 2.088, "bader_charge_e": -1.36}}}, "r²SCAN": {"a_b_c_A": [5.726, 4.958, 5.235]}, "PBEsol": {"a_b_c_A": [5.673, 4.964, 5.201]}, "gap_eV": {"r²SCAN+rVV10": 3.82, "r²SCAN": 3.79, "PBEsol": 3.35, "HSE06": 4.55}, "last_filled_and_first_empty_levels'_shifts_from_the_polar_phase_eV": {"HSE06": [-0.25, 0.04]}, "lowest_sites_found": [{"what": "anion vacancy", "bonded_sites": ["Hf", "Pb", "Zr"], "nearest_dopant_A": 2.0}]}}, "r²SCAN+rVV10_structure_of_the_polar_phase": {"cell_A": [[10.533, 0.0, 0.0], [0.0, 10.072, 0.0], [0.0, 0.0, 10.162]], "fractional_positions": {"Pb": "0.9998 0.9787 0.9968", "Hf": "0.0192 0.0113 0.4980; 0.9845 0.2421 0.7501; 0.0180 0.5050 0.4991; 0.9842 0.7387 0.2578; 0.2674 0.2419 0.4990; 0.2702 0.7440 0.5012; 0.4826 0.2427 0.2495; 0.4845 0.2430 0.7500; 0.5127 0.5069 0.0008; 0.5175 0.5088 0.5023; 0.4834 0.7420 0.2526; 0.7355 0.0140 0.7473; 0.7645 0.2447 0.9996; 0.7693 0.2420 0.4989; 0.7507 0.7391 0.0116", "Zr": "0.9867 0.2398 0.2454; 0.0155 0.5151 0.0010; 0.9901 0.7379 0.7343; 0.2339 0.0099 0.2504; 0.2351 0.0123 0.7492; 0.2611 0.2393 0.9979; 0.2352 0.5099 0.2499; 0.2359 0.5078 0.7508; 0.2701 0.7430 0.0005; 0.5163 0.0115 0.9998; 0.5177 0.0121 0.4990; 0.4867 0.7432 0.7500; 0.7356 0.0137 0.2470; 0.7342 0.5058 0.2539; 0.7369 0.5092 0.7538; 0.7652 0.7448 0.5025", "O": "0.1328 0.1431 0.1252; 0.1193 0.1481 0.3753; 0.1329 0.1476 0.6215; 0.1200 0.1540 0.8696; 0.0660 0.4138 0.1795; 0.1842 0.4106 0.4316; 0.0668 0.4129 0.6801; 0.1845 0.4169 0.9336; 0.1325 0.6512 0.1267; 0.1176 0.6445 0.3776; 0.1364 0.6454 0.6228; 0.1132 0.6528 0.8746; 0.0685 0.9087 0.2100; 0.1894 0.9152 0.4423; 0.0654 0.9142 0.6845; 0.2026 0.9095 0.9268; 0.3845 0.1067 0.1237; 0.3688 0.1083 0.3747; 0.3854 0.1093 0.6241; 0.3688 0.1079 0.8734; 0.3156 0.3398 0.1824; 0.4343 0.3425 0.4307; 0.3173 0.3413 0.6795; 0.4326 0.3419 0.9283; 0.3850 0.6050 0.1270; 0.3676 0.6077 0.3763; 0.3859 0.6067 0.6248; 0.3671 0.6068 0.8756; 0.3206 0.8408 0.1826; 0.4366 0.8416 0.4305; 0.3195 0.8408 0.6802; 0.4452 0.8382 0.9331; 0.6308 0.1487 0.1239; 0.6188 0.1478 0.3733; 0.6350 0.1492 0.6241; 0.6140 0.1454 0.8743; 0.5654 0.4099 0.1802; 0.6831 0.4102 0.4324; 0.5679 0.4132 0.6836; 0.6834 0.4153 0.9331; 0.6293 0.6434 0.1305; 0.6154 0.6460 0.3790; 0.6370 0.6449 0.6295; 0.6143 0.6445 0.8805; 0.5719 0.9074 0.1783; 0.6867 0.9133 0.4307; 0.5694 0.9130 0.6809; 0.7007 0.9139 0.9312; 0.8760 0.1137 0.1243; 0.8704 0.1050 0.3743; 0.8853 0.1068 0.6218; 0.8550 0.1266 0.8640; 0.8175 0.3437 0.1784; 0.9332 0.3415 0.4274; 0.8172 0.3445 0.6744; 0.9284 0.3558 0.9223; 0.8800 0.6087 0.1259; 0.8664 0.6066 0.3776; 0.8859 0.6033 0.6249; 0.8673 0.6411 0.8786; 0.8219 0.8431 0.1771; 0.9369 0.8369 0.4402; 0.8207 0.8435 0.6854"}}, "notes_on_the_results": {"doubts": ["Of the Hf and Zr that could have eight bonds in the tetragonal cell, fewer keep them in r²SCAN (48%) and PBEsol (59%) than in r²SCAN+rVV10 (85%). So that cell has distorted there, and part of the difference between the functionals is one of structure.", "In LDA, the Pbcn phase relaxed to a structure nearer to the polar phase. It ended 0.10 Å rms from the pure polar phase, with 0 atoms over 0.7 Å from its sites, and 6% of the way to the antipolar phase."]}, "run_times": ["one phase's search with PET-MAD, and its r²SCAN+rVV10 relaxations in our DFT code, 10 runs (95 atoms): 264 to 3,030 s each on 8 vCPUs (AMD EPYC).", "tighter r²SCAN+rVV10 relaxations of the phases in our DFT code, 5 runs (95 atoms): 69 to 548 s each on 8 vCPUs (AMD EPYC, Intel Xeon).", "r²SCAN+rVV10 single points in our DFT code, with a search for lower electronic states and Bader charges (95 atoms): 1,307 s on 16 vCPUs (Intel Xeon).", "the phases, bands and saddle relaxed again in r²SCAN, in our DFT code, with steps from PET-MAD (95 atoms): 3,103 s on 8 vCPUs (AMD EPYC).", "tighter r²SCAN relaxations of the phases in our DFT code (95 atoms): 430 s on 8 vCPUs (Intel Xeon).", "r²SCAN single points in our DFT code, with a search for lower electronic states (95 atoms): 499 s on 16 vCPUs (AMD EPYC).", "the phases, bands and saddle relaxed again in PBEsol, in our DFT code, with steps from PET-MAD (95 atoms): 2,505 s on 8 vCPUs (AMD EPYC).", "tighter PBEsol relaxations of the phases in our DFT code (95 atoms): 290 s on 8 vCPUs (Intel Xeon).", "PBEsol single points in our DFT code, with a search for lower electronic states (95 atoms): 172 s on 16 vCPUs (AMD EPYC).", "the phases, bands and saddle relaxed again in LDA, in our DFT code, with steps from PET-MAD (95 atoms): 3,914 s on 8 vCPUs (AMD EPYC).", "tighter LDA relaxations of the phases in our DFT code (95 atoms): 164 s on 8 vCPUs (AMD EPYC).", "LDA single points in our DFT code, with a search for lower electronic states (95 atoms): 276 s on 16 vCPUs (AMD EPYC).", "HSE06 single points in our DFT code, with a search for lower electronic states (95 atoms): 99 s on one H200.", "r²SCAN+rVV10 single points in our DFT code, with a search for lower electronic states (95 atoms): 208 s on 16 vCPUs (AMD EPYC).", "HSE06 single points in our DFT code, with a search for lower electronic states (95 atoms): 88 s on one H100."]}